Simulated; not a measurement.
{"formula": "K2SeF6", "space_group": "P-3m1", "property": "electric field gradients and quadrupole couplings", "method": {"name": "r²SCAN", "program": "dft", "known_error": "In our tests on 74 crystals, 83 quadrupole couplings of various elements lay typically 10% from the measured ones, and within 25% four times in five, though small ones can be far off."}, "notes": ["The gradients are for atoms at rest. Vzz is the tensor's principal value of largest size. A coupling is the size of eQVzz/h, for the isotope's tabulated quadrupole moment Q (Stone, IAEA, INDC(NDS)-0833, 2021).", "The remaining notes are on the crystal's structure and ground state.", "The gap of a halide in r²SCAN is typically 25 to 35% too narrow, by our tests."], "structure": {"cell": {"a": 5.793, "c": 4.619}, "sites": [["K", "2d", "1/3", "2/3", 0.2899], ["Se", "1a", 0, 0, 0], ["F", "6i", 0.1628, 0.8372, 0.7709]], "relaxed_in": "r²SCAN", "starting_structure": "a calculated one, made by putting other elements into a structure from the Materials Project or the Crystallography Open Database and relaxing it with the learned potential PET-OMat"}, "values": {"sites": {"K": {"Vzz_1e21_V_per_m2": -0.29, "asymmetry": 0.0, "Vzz_axis": "along c", "isotope": "39K", "quadrupole_coupling_size_MHz": 0.421, "highest_NQR_line_MHz": 0.211}, "Se": {"Vzz_1e21_V_per_m2": 0.069, "asymmetry": 0.0}, "F": {"Vzz_1e21_V_per_m2": 12.9, "asymmetry": 0.08}}}, "ground_state": {"method": "r²SCAN", "program": "dft", "energy_above_hull_meV_per_atom": 13, "magnetic_order": "none"}, "run_times": {"this_property": ["r²SCAN single point with electric field gradients (9 atoms, 384 k-points): 11 s on 4 vCPUs (AMD EPYC)."]}}